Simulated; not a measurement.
{"formula": "LaHfPd2", "space_group": "R-3m", "property": "optical response and colour of a metal", "method": {"name": "r²SCAN", "program": "dft", "known_error": "In our tests on 21 metals, its reflectance near 633 nm missed the measured one by 4 percentage points in the median, but by 19 to 28 in copper, TiN and AuAl₂, and in an earlier test by 38 in VN."}, "notes": ["The spectrum is that of independent particles, without local fields or spin–orbit coupling. The free electrons' damping isn't calculated, but taken as 0.1 eV. The transitions between bands are smeared by 0.1 eV, and their lifetimes, which would smooth peaks and dips, are left out.", "A reflectance is a flat surface's at normal incidence, and the colour is that of its mirror reflection in daylight. They and ε are means over polarisations. The film is free-standing and has that mean ε, and the sunlight is AM1.5G. The sphere is far smaller than the wavelength, and a value for a range is a mean over photon energy.", "r²SCAN misplaces the f levels of La, so the transitions from or to them are unreliable.", "The lowest plasmon is taken as the first energy at which ε₁ rises through zero with an ε₂ under 2, or under 5 if that zero is sharp. The strongest peak of energy loss can lie far higher. Over 8 eV ε₁ often grazes zero, so the plasmon can be many eV wide, and another zero could have counted. Its energy hasn't been tested against measurement."], "structure": {"cell": {"a": 4.591, "c": 15.106}, "sites": [["La", "3a", 0, 0, 0], ["Hf", "3b", 0, 0, 0.5], ["Pd", "6c", 0, 0, 0.2103]], "relaxed_in": "r²SCAN", "starting_structure": "a calculated one from the Alexandria database"}, "values": {"unscreened_plasma_energy_of_free_electrons_eV": 3.86, "least_unscreened_plasma_energy_over_polarisations_eV": 2.87, "polarisation_of_plasmon_and_onset": "across c", "lowest_plasmon_eV": 11.66, "interband_onset_eV": null, "reflectance_percent": {"450 nm": 43, "550 nm": 51, "633 nm": 58, "650 nm": 58}, "permittivity_at_633_nm": {"ε1": -4.4, "ε2": 18}, "interband_ε2": {"0.5 eV": 48, "0.75 eV": 45, "1 eV": 28, "1.25 eV": 23, "1.5 eV": 26, "2 eV": 17, "3 eV": 10, "5 eV": 8.8}, "plasmonic_quality_−ε1/ε2_at_633_nm": 0.24, "colour_CIELAB": {"L*": 77, "a*": 3, "b*": 9, "C*": 10}, "sunlight_absorbed_by_an_opaque_piece_percent": 44, "daylight_through_a_10_nm_film_percent": 32, "width_of_hyperbolic_range_eV": 0.0, "absorption_of_a_small_sphere_in_water_um2_per_um3": {"400 to 700 nm": 20, "700 to 1350 nm": 5.4}, "mean_interband_ε2_from_800_to_2500_nm": 33}, "ground_state": {"method": "r²SCAN", "program": "dft", "energy_above_hull_meV_per_atom": 112, "magnetic_order": "none"}, "notes_on_the_results": {"notes": ["The free electrons' plasma energy is 3.86 eV (4.3 across c and 2.9 along c). The plasmon is given for light polarised across c, where the crystal conducts best. That polarisation's ε₁ first rises through zero at 2.48 eV, but with an ε₂ of 8.9 that is too damped to count as a plasmon. The lowest zero that is sharp, or has little loss, is the plasmon at 11.66 eV.", "Up to 8 eV, the mean ε₂ of the transitions between bands has a local peak of 49 at 0.6 eV. For light polarised across c, the ε₂ of the transitions between bands is already over 1 at 0.3 eV, the lowest energy that is looked at, so no onset is given. A clear window, in which it stays under 1 just above the plasmon, is looked for only where the plasmon lies under 5 eV.", "At 633 nm, depending on the polarisation, it reflects 57% across c and 60% along c, a contrast of 3 points.", "The absorption of a small sphere of it in water has no strong, clear peak between 0.5 and 5 eV, but rises to 52 μm² per μm³ by 5 eV. The sphere's plasmon needs ε₁ near −3.5 and a small ε₂.", "From 0.41 eV to 1.87 eV, ε₁ is negative for one polarisation and positive for another, and that is the widest of several such stretches. But to count as hyperbolic it has to be larger in size than ε₂ in both, and no such range is 0.05 eV wide. Within that stretch it comes nearest at 1.10 eV, where ε is −12 + 26i across c and 11 + 22i along c."]}, "run_times": {"this_property": ["r²SCAN single point with independent-particle optics (4 atoms, 675 k-points, 91 bands, k·p interpolation between the k-points): 26 s on 4 vCPUs (AMD EPYC)."]}}